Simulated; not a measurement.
{"formula": "Ba3Ga4Si2", "space_group": "C2/m", "property": "surface energy and work function", "of": {"face": "(2 0 -1)", "terminations": ["Ga, with Ga at 1.12 Å beneath it as cut", "Ba, with Ga at 0.24 Å beneath it as cut"]}, "method": {"name": "r²SCAN on a slab", "program": "dft", "known_error": "In our r²SCAN tests, work functions were 0.2 eV too low on average and up to 0.7 (37 faces of 16 crystals), and five elements' mean surface energies within 21% of measurement; compounds' are untested."}, "notes": ["The surface stress is rough: in our test on one face of a metal, it went from 0.8 to 1.9 N/m with the mesh and the thickness.", "The slab's two sides differ, so its energy and stress are their means, and any pair of numbers is in the order of the terminations.", "The slab is bare and stoichiometric. A learned potential (PET-OMat) chose its cut and starting positions, from which r²SCAN relaxed it, with its middle held. A reconstruction may have been missed, and no other thickness was tried."], "structure": {"cell": {"a": 12.694, "b": 4.308, "c": 9.047, "beta": 91.33}, "sites": [["Ba", "2a", 0, 0, 0], ["Ba", "4i", 0.3305, 0, 0.3343], ["Ga", "4i", 0.0534, 0, 0.3869], ["Ga", "4i", 0.2748, 0, 0.9434], ["Si", "4i", 0.388, 0, 0.7232]], "relaxed_in": "r²SCAN", "starting_structure": "a calculated one from the Alexandria database", "slab": {"atoms": 27, "thickness_A": 15.8, "surface_cell": {"a": 4.31, "b": 11.14, "gamma": 78.9}}}, "values": {"mean_surface_energy_J_per_m2": 0.83, "work_function_eV": [3.32, 2.27], "mean_tensile_surface_stress_averaged_over_directions_N_per_m": 0.5, "outer_atoms_move_out_from_slab_middle_A": [{"Ga": -0.37}, {"Ba": -0.02}]}, "ground_state": {"method": "r²SCAN", "program": "dft", "energy_above_hull_meV_per_atom": 1, "magnetic_order": "none"}, "notes_on_the_results": {"notes": ["The cut breaks 21.2 Ba–Ga (3.54 to 3.61 Å), 8.5 Ba–Ba (4.33 Å), 4.2 Ba–Si (3.62 Å), 2.1 Ga–Ga (2.48 Å) and 2.1 Ga–Si (2.48 Å) bonds per nm², for the two new faces together.", "Another cut of this face gives 0.86 J/m², as the mean of its two sides.", "Another cut of this face gives 0.86 J/m²."]}, "run_times": {"this_property": ["The learned potential PET-OMat, first guess at the structure, which DFT may not use (9 atoms): 7 s on 4 vCPUs (AMD EPYC).", "The learned potential PET-OMat, screening and relaxations of candidate slabs, 3 runs (at most 112 atoms): from 44 s (1 face) to 2.8 min (15 faces) on 16 vCPUs, summing to 4.7 min.", "r²SCAN relaxation in a fixed cell, 6 runs (cell with vacuum): from 21 s (18 atoms, 81 k-points, 5 steps) to 2.0 min (27 atoms, 36 k-points, 8 steps) on 16 vCPUs, summing to 7.0 min.", "r²SCAN single point, 10 runs: from 18 s (18 atoms, 169 k-points, cell with vacuum) to 2.0 min (27 atoms, 65 k-points, cell with vacuum) on 16 vCPUs, summing to 6.7 min.", "Together these used 4.9 vCPU-hours.", "These runs were for 6 cuts of its faces together."]}}